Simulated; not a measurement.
{"formula": "Hf2MoRu", "space_group": "P4/mmm", "property": "Mössbauer parameters", "of": {"nucleus": "99Ru"}, "method": {"name": "r²SCAN", "program": "dft", "known_error": "In our tests its isomer shifts missed 11 measured ones by 0.06 mm/s on average, of a range of 1.9."}, "notes": ["The parameters are for atoms at rest. Velocities are for the γ ray of 89.4 keV. The coupling is eQVzz, for the excited level's tabulated quadrupole moment Q of +231 mb (Stone, IAEA, INDC(NDS)-0833, 2021).", "The isomer shift is against Ru metal, from the density at the nucleus by a straight line that is fitted to the measured shifts of 11 sites. Four of those are complex ions, which we calculated in salts of our own choice. We haven't compared this nucleus's calculated couplings with measured ones.", "Spin–orbit coupling is left out, which can move the gradients at and beside Hf. In our tests it moved some heavy elements' by next to nothing, and Bi's in Bi₂Se₃ by over half."], "values": {"sites": {"Ru": {"isomer_shift_mm_per_s": -0.09, "quadrupole_coupling_mm_per_s": -0.27, "Vzz_1e21_V_per_m2": -3.52, "asymmetry": 0, "Vzz_axis": "along c"}}}, "structure": {"cell": {"a": 3.249, "c": 6.626}, "sites": [["Hf", "2g", 0, 0, 0.2557], ["Mo", "1c", 0.5, 0.5, 0], ["Ru", "1d", 0.5, 0.5, 0.5]], "relaxed_in": "r²SCAN", "starting_structure": "a calculated one from the Alexandria database"}, "ground_state": {"method": "r²SCAN", "program": "dft", "energy_above_hull_meV_per_atom": 86, "magnetic_order": "none"}, "notes_on_the_results": {"notes": ["By Löwdin's projections, Ru's d orbitals hold 7.40 electrons, and dxy + dx²−y² − (dxz + dyz)/2 − dz² is −0.01, with z along the axis of Vzz. These counts move charge from anions to cations, so they compare only between sites with like neighbours, and to about 0.03 electron. A positive imbalance makes Vzz more positive, but uneven p orbitals, which aren't counted, often outweigh it."]}, "run_times": {"this_property": ["r²SCAN single point with electric field gradients (4 atoms, 13,824 k-points): 41 s on 16 vCPUs (Intel Xeon).", "r²SCAN single point with electric field gradients (4 atoms, 5,776 k-points): 20 s on 4 vCPUs (AMD EPYC).", "r²SCAN single point (4 atoms, 2,800 k-points): 24 s on 4 vCPUs (AMD EPYC).", "Together these used 14 vCPU-minutes."]}}